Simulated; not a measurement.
{"formula": "Ba2HfF8", "space_group": "Pnma", "property": "refractive index and optical absorption", "method": {"name": "r²SCAN by independent particles, moved to HSE06's gap, without excitons, local fields, phonons or spin–orbit coupling", "program": "dft", "known_error": "In our tests on 54 crystals with direct gaps over 1.2 eV, it missed the refractive index measured below the gap by 3% on average, while Abbe numbers were about a quarter too high, and absorption near the edge was often only half the measured."}, "notes": ["The onsets rest on HSE06's gap, which is too narrow in such halides, and leave out excitons, which lower a real edge and so take back part of that error. In our tests on five, that gap lay from 1.5 eV under the measured edge of absorption to 0.3 above it.", "The remaining notes are on the crystal's structure and ground state.", "The gap of a halide in r²SCAN is typically 25 to 35% too narrow, by our tests."], "structure": {"cell": {"a": 9.692, "b": 5.6, "c": 11.897}, "sites": [["Ba", "4c", 0.0542, 0.25, 0.1603], ["Ba", "4c", 0.1387, 0.25, 0.5587], ["Hf", "4c", 0.2578, 0.25, 0.8588], ["F", "4c", 0.3528, 0.25, 0.0249], ["F", "4c", 0.3642, 0.25, 0.6929], ["F", "8d", 0.0932, 0.0111, 0.3628], ["F", "8d", 0.1435, 0.0168, 0.9619], ["F", "8d", 0.1573, 0.0119, 0.7547]], "relaxed_in": "r²SCAN", "starting_structure": "a guess, made by putting other elements into another crystal's structure, and relaxing or resizing it with learned potentials"}, "values": {"refractive_index_at_long_wavelengths": 1.57, "electronic_permittivity": 2.45, "refractive_index_at_589_nm": 1.57, "refractive_index_at_589_nm_by_polarisation": {"along a": 1.57, "along b": 1.58, "along c": 1.58}, "birefringence_at_long_wavelengths": 0.014, "birefringence_at_589_nm": 0.014, "abbe_number": 99, "onset_of_direct_absorption_at_1_per_μm_eV": 9.31, "onset_above_band_gap_eV": 0.08, "onset_of_direct_absorption_at_10_per_μm_eV": 10.02, "direct_absorption_at_589_nm_per_μm": 0, "efficiency_of_an_ideal_solar_cell_0.5_μm_thick_by_direct_absorption_percent": 0.0}, "ground_state": {"method": "r²SCAN", "program": "dft", "energy_above_hull_meV_per_atom": 0, "magnetic_order": "none"}, "notes_on_the_results": {"notes": ["Every transition is moved up by 1.58 eV, which makes the least direct gap 9.25 eV, as in HSE06. That is also its band gap, to within 0.02 eV.", "The transition across r²SCAN's least direct gap, at Γ, is weak: its Kane energy 2|p|²/m is 0.07 eV, as a mean over polarisations (0.02 along a, 0.07 along b and 0.13 along c). Several states lie at each end, and the Kane energy is summed over those at one end. The first transition at that point whose mean Kane energy is 1 eV or more lies 1.11 eV higher.", "The polarisations' onsets lie close together: their spread, from where one reaches 1 per μm to where all do, is 0.05 eV.", "Up to 16 eV, the mean ε₂, smoothed by 0.1 eV, has a peak of 4.0 at 12.5 eV."]}, "run_times": {"this_property": ["HSE06 single point with band energies (44 atoms, 8 k-points, bands at 6 k-points): 36 s on 32 vCPUs (AMD EPYC).", "r²SCAN single point with independent-particle optics (44 atoms, 45 k-points, 429 bands, k·p interpolation between the k-points): 1.7 min on 16 vCPUs (AMD EPYC).", "r²SCAN single point with independent-particle optics (44 atoms, 45 k-points, 1 k-point for the optics, 169 empty bands): 39 s on 16 vCPUs (AMD EPYC).", "Together these used 57 vCPU-minutes."]}}